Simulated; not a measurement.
{"formula": "CuAlSnSe4", "space_group": "I-4", "property": "point defect", "of": {"defect": "Sn on Al's site"}, "method": {"name": "HSE06 supercell at one k-point, with the atoms held where r²SCAN+rVV10 left them after a search in PBEsol, and corrected for its size", "program": "VASP 6.6.1, with our DFT code for the band gap and the permittivities, and pydefect 0.10.1 for the correction"}, "notes": ["Charges from +1 to −1 were calculated, in a supercell of 56 atoms whose images lie 11.1 Å apart. There, at one mean-value k-point, away from Γ, VASP relaxed eleven defect structures with PBEsol, and then, with r²SCAN+rVV10, the best at each charge that the defect held. A relaxation stops, often at its first step in the second functional, once it is predicted to gain under 4 meV more in the first or 8 meV in the second, and that gain is counted. One that runs out of steps may have up to 50 meV left. The size correction (after Kumagai and Oba) uses a static permittivity of 10.0 to 11.6 by axis.", "Only the nearest neighbours are listed, so longer bonds may be left out.", "The remaining notes are on the crystal's structure and ground state.", "r²SCAN+rVV10 puts Cu's and Ag's filled d levels too high, so such a compound's gap is typically 0.6 to 1.1 eV too narrow, and can close."], "caution": "Some of these results are doubtful; see the notes after them.", "structure": {"cell": {"a": 5.561, "c": 11.12}, "sites": [["Cu", "2a", 0, 0, 0], ["Al", "2b", 0, 0, 0.5], ["Sn", "2c", 0, 0.5, 0.25], ["Se", "8g", 0.2257, 0.2719, 0.6244]], "relaxed_in": "r²SCAN+rVV10", "starting_structure": "a calculated one from the Materials Project"}, "values": {"host_band_gap_eV": 1.59, "stable_charges": [1, -1], "further_charges_may_be_stable": true, "transition_levels": [{"charges": "+1/-1", "above_valence_band_eV": 1.49, "below_conduction_band_eV": 0.1}]}, "ground_state": {"method": "r²SCAN+rVV10", "program": "our DFT code", "energy_above_hull_meV_per_atom": 11, "magnetic_order": "none"}, "notes_on_the_results": {"notes": ["VASP then ran HSE06 on three of the defect's structures and on the perfect cell, with the atoms held. Those are the states that were stable in r²SCAN or might become so, and the hybrid hasn't tested any other charge. The valence-band top is the perfect cell's highest level, moved by r²SCAN's step from its k-point to the true top, and the gap of 1.6 eV is HSE06's by our DFT code. These values leave out spin–orbit coupling, which narrows the ground state's gap by 0.04 eV.", "As the Fermi level rises through the gap, the defect's charge goes from +1 to −1. (+1/−1) lies 1.49 eV above the valence-band top and 0.10 eV below the conduction-band bottom. It takes more than one electron at once, but there the charge 0 lies 0.07 eV higher by a hydrogen-like estimate, so near that a negative U isn't shown.", "Counting from the valence-band top, the study from r²SCAN+rVV10's energies, in the same gap, has (+1/−1) at 1.40 eV.", "At a charge of +1, it has 4 Se at 2.57 Å, where Al had 4 Se at 2.40 Å. At a charge of −1, it has 4 Se at 2.53 to 2.59 Å, where Al had 4 Se at 2.40 Å.", "The level (+1/−1) lies so near the conduction-band bottom that the charge −1 may not be stable."], "on_the_method": {"known_error": "This sort of defect wasn't checked systematically, but donors' levels deeper than 0.1 eV were 0.3 eV from measured ones on average, and anion vacancies' 0.5 eV."}}, "run_times": {"this_property": ["Our DFT code, r²SCAN single point, 2 runs (7 atoms): 9 s (4×4×4 k-mesh) and 14 s (245 k-points) on 4 vCPUs (AMD EPYC).", "Our DFT code, r²SCAN single point with band energies, 2 runs (7 atoms, 128 k-points): 9 s (bands at 3 k-points) and 23 s (bands at 126 k-points) on 4 vCPUs (AMD EPYC).", "Our DFT code, HSE06 single point with band energies (7 atoms, 5×5×5 k-mesh, bands at 2 k-points): 74 s on 16 vCPUs (Intel Xeon).", "Our DFT code, r²SCAN single point with band energies (7 atoms, 128 k-points, bands at 4 k-points): 13 s on 4 vCPUs (Intel Xeon).", "Our DFT code, r²SCAN DFPT Γ-point phonons, permittivity and Born charges with their ground state (7 atoms, 128 k-points, 432-point k-mesh for the density and further k-points of its own for the field's response): 2.2 min on 16 vCPUs (Intel Xeon).", "pydefect, finite-size charge corrections, 12 runs: 2 to 3 s each on 4 vCPUs (AMD EPYC), summing to 27 s.", "Its runs, timed or not, include those on the perfect crystal, and the semilocal search for the defect's structures."]}}